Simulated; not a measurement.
{"formula": "BaGdSi4N7", "space_group": "P6_3mc", "property": "relaxed structure and formation energy", "method": {"name": "r²SCAN", "program": "dft", "known_error": "On compounds other than oxides and halides in our tests, it missed measured formation enthalpies by 0.06 eV per atom and volumes by 1.6% on average. Its competing phases and elements may have used any of our builds. Put on one zero, their energies agreed within 0.13 meV per atom in nine of ten, but about one magnetic run in fifty ended in another state."}, "notes": ["A learned potential took the relaxation's first steps, and DFT finished it. No distortion of lower symmetry was looked for, except any that an order of spins or orbitals brings, so the crystal may be unstable against one.", "The hull is built from a list of measured and predicted phases of these elements, in the same method. Most of those were relaxed by a learned potential and then loosely by DFT, which in a few left the potential's cell as it was.", "A label such as Si1 counts that element's sites, in the structure's order.", "Our list of phases has no other structure of this formula, so none was compared.", "The gap in r²SCAN is typically 20 to 30% too narrow, by our tests.", "r²SCAN can choose the wrong magnetic order, or give one to a crystal that really has none."], "caution": "Some of these results are doubtful; see the notes after them.", "structure": {"cell": {"a": 6.088, "c": 9.919}, "sites": [["Ba", "2b", "1/3", "2/3", 0], ["Gd", "2b", "1/3", "2/3", 0.373], ["Si", "2a", 0, 0, 0.452], ["Si", "6c", 0.1743, 0.8257, 0.6828], ["N", "2a", 0, 0, 0.2613], ["N", "6c", 0.1513, 0.8487, 0.5121], ["N", "6c", 0.4864, 0.5136, 0.7339]], "relaxed_in": "r²SCAN", "before_relaxation": {"source": "a guess, made by putting other elements into another crystal's structure, and relaxing or resizing it with learned potentials", "space_group": "P6_3mc", "cell": {"a": 6.085, "c": 9.908}, "sites": [["Ba", "2b", "1/3", "2/3", 0], ["Gd", "2b", "1/3", "2/3", 0.3722], ["Si", "2a", 0, 0, 0.4509], ["Si", "6c", 0.1742, 0.8258, 0.682], ["N", "2a", 0, 0, 0.26], ["N", "6c", 0.1514, 0.8486, 0.511], ["N", "6c", 0.4867, 0.5133, 0.7332]]}}, "values": {"formation_energy_eV_per_atom": -1.433, "energy_above_hull_meV_per_atom": 10, "cohesive_energy_eV_per_atom": 5.91, "band_gap_eV": 3.22, "gap_is_direct": false, "least_direct_gap_eV": 3.45, "density_g_per_cm3": 5.27, "volume_Å3_per_atom": 12.24, "magnetic_order": "ferromagnetic", "kind_of_order_is_decided_in_this_method": false, "net_moment_μB_per_formula_unit": 7.0, "dimensions_of_bonding": 3, "is_polar": true, "nearest_neighbours_Å": {"Si–N": 1.7, "Gd–N": 2.35, "Ba–N": 3.0}, "neighbours": {"Ba": "12 N (3 at 3.00, 6 at 3.05 and 3 at 3.09 Å) [BaN₁₂ anticuboctahedron]", "Gd": "6 N (3 at 2.35 and 3 at 2.36 Å) [GdN₆ octahedron]", "Si1": "4 N (3 at 1.70 and 1 at 1.89 Å) [SiN₄ tetrahedron, uneven bonds]", "Si2": "4 N (1 at 1.71, 2 at 1.72 and 1 at 2.00 Å) [SiN₄ tetrahedron, uneven bonds, angles 105 to 111°]", "N1": "4 Si (1 at 1.89 and 3 at 2.00 Å)", "N2 and N3": "2 Si at 1.70 to 1.72 Å (115 to 119° apart), 1 Gd at 2.35 to 2.36 Å and 2 Ba at 3.00 to 3.09 Å"}, "shortest_distances_of_other_pairs_Å": {"Si–Si": 2.9, "Gd–Si": 3.5, "Ba–Si": 3.54, "Ba–Gd": 3.7}, "lowest_mixture_of_other_formulas": [{"formula": "Gd3Si6N11", "space_group": "P4bm", "share_of_atoms": 0.513, "formation_energy_eV_per_atom": -1.51, "structure_is_by_analogy": true}, {"formula": "Ba2Si5N8", "space_group": "Pmn2_1", "share_of_atoms": 0.385, "formation_energy_eV_per_atom": -1.373, "structure_is_from": "the Materials Project"}, {"formula": "BaSiN2", "space_group": "Cmce", "share_of_atoms": 0.103, "formation_energy_eV_per_atom": -1.372, "structure_is_from": "the Materials Project"}], "energy_above_that_mixture_meV_per_atom": 10}, "notes_on_the_results": {"notes": ["The lowest orders that were compared lie within 1 meV per magnetic atom of each other, so in this method the crystal would order only below about 10 K, if at all, unless other pairs of spins couple more strongly.", "Through its 12 N, Ba shares faces with 4 Gd, edges with 12 Si, and corners with 12 Ba. Through its 6 N, Gd shares faces with 4 Ba, and corners with 12 Si. Through its 4 N, each Si shares edges with 3 Ba, and corners with 3 Gd and 6 Si (Si–N–Si 106 to 119°).", "The formation energy is relative to bcc Ba, ferromagnetic hcp Gd, diamond Si and N₂ molecules.", "The relaxed crystal is itself among the listed phases, one built by analogy with a form of BaYSi₄N₇.", "The magnetic order is undecided, since the lowest states are too close to rank with confidence.", "The gap depends on the order: in r²SCAN and on the same k-points, another state, with opposed spins and no net moment, has a gap that is 0.07 eV wider.", "The band gap runs from the top of the valence bands at M in the majority spin to the bottom of the conduction bands at Γ in the other. The least direct gap within one spin lies at Γ."]}, "run_times": {"relaxation_and_ground_state": ["The learned potential PET-OMat, first guess at the structure, which DFT may not use (26 atoms): 18 s on 4 vCPUs (AMD EPYC).", "r²SCAN single point, 4 runs (26 atoms, spin-polarised): from 22 s (48 k-points, light settings) to 32 s (48 k-points) on 4 vCPUs (Intel Xeon), summing to 1.8 min.", "r²SCAN single point, 6 runs (spin-polarised): from 10 s to 26 s (both of those: 52 atoms, 24 k-points, light settings) on 16 vCPUs, summing to 97 s.", "r²SCAN relaxation (26 atoms, 48 k-points, spin-polarised, 6 steps): 12 s on 16 vCPUs (AMD EPYC).", "r²SCAN single point with band energies, 2 runs (26 atoms, 144 k-points, spin-polarised): 29 s (bands at 48 k-points) and 42 s (bands at 18 k-points) on 16 vCPUs.", "Together these used 56 vCPU-minutes."]}}